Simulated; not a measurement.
{"formula": "Cu2HgSiSe4", "space_group": "Pmn2_1", "property": "elastic stiffness", "method": {"name": "r²SCAN, from the stresses under strains of about 1% with the atoms relaxed, at 0 K", "program": "dft", "known_error": "In our tests of r²SCAN on semiconductors and insulators without moments, the bulk modulus was typically 6% from the measured one (167 crystals), and the shear modulus 4%, mostly too high (57)."}, "notes": ["The constants are the independent ones, in Voigt's notation, with x along a and y in the plane of a and b.", "The first three moduli are a polycrystal's, as Hill's means of Reuss's and Voigt's bounds, and they give the sound speeds and the Debye temperature. The hydrostatic bulk modulus is a single crystal's, in the limit of zero pressure. The minimum conductivity is Cahill's estimate of what vibrations alone would carry in the same solid fully disordered, at high temperature, and isn't the crystal's.", "An elastically stable crystal can still have unstable vibrations.", "The values leave out spin–orbit coupling.", "The remaining notes are on the crystal's structure and ground state.", "The ground state's two gaps alone don't show whether spin–orbit coupling has inverted the bands.", "r²SCAN puts Cu's and Ag's filled d levels too high, so such a compound's gap is typically 0.6 to 1.1 eV too narrow, and can close."], "values": {"bulk_modulus_GPa": 65.6, "shear_modulus_GPa": 25.5, "young_modulus_GPa": 67.8, "poisson_ratio": 0.33, "elastically_stable": true, "elastic_constants_GPa": {"C11": 99.7, "C12": 52.2, "C13": 42.6, "C22": 97.1, "C23": 39.4, "C33": 126, "C44": 21.1, "C55": 22.7, "C66": 24.2}, "density_g_per_cm3": 6.19, "hydrostatic_bulk_modulus_GPa": 65.4, "bulk_modulus_bounds_GPa": [65.4, 65.7], "shear_modulus_bounds_GPa": [24.8, 26.2], "universal_anisotropy_index": 0.28, "bulk_over_shear_modulus": 2.57, "young_moduli_along_x_y_z_GPa": [67.5, 67.1, 104], "linear_compressibilities_along_x_y_z_per_TPa": [5.15, 5.76, 4.38], "longitudinal_sound_speed_km_per_s": 4.01, "transverse_sound_speed_km_per_s": 2.03, "mean_sound_speed_km_per_s": 2.28, "debye_temperature_K": 240, "minimum_lattice_thermal_conductivity_W_per_m_K": 0.56}, "measured": ["Measured: density 6.248 g/cm³ (wurtz-stannite, 300 K, X-ray)."], "structure": {"cell": {"a": 8.034, "b": 6.809, "c": 6.589}, "sites": [["Cu", "4b", 0.2519, 0.1736, 0], ["Hg", "2a", 0, 0.6493, 0.0021], ["Si", "2a", 0, 0.3213, 0.4941], ["Se", "2a", 0, 0.2885, 0.8426], ["Se", "2a", 0, 0.6492, 0.4067], ["Se", "4b", 0.2267, 0.1575, 0.3642]], "relaxed_in": "r²SCAN", "starting_structure": "a calculated one from the Materials Project"}, "ground_state": {"method": "r²SCAN", "program": "dft", "energy_above_hull_meV_per_atom": 0, "magnetic_order": "none"}, "run_times": {"this_property": ["r²SCAN relaxation in a fixed cell for the elastic constants, 6 runs (16 atoms, 567 k-points): from 9.7 min to 12 min (both of those: 5 steps) on 16 vCPUs, summing to 64 min."]}}